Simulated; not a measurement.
{"formula": "VMnCo2", "space_group": "P4/mmm", "property": "orbital make-up of the electronic states", "method": {"name": "r²SCAN, with Löwdin's projections of the states", "program": "our DFT code", "known_error": "In our tests on 61 crystals, our DFT code and VASP agreed within 0.05 eV on a centre and 1 point on a share nine times in ten, but another choice of orbitals often changes a share by 10 to 60% of itself, and typically moves a centre by 0.1 eV, or by 0.3 for an early metal's d and 0.7 for a metal's p."}, "notes": ["Our DFT code projects the states on free atoms' orbitals, made orthogonal by Löwdin's method, and our own script averages over energy, so counts and shares are approximate.", "A shell's centre is the mean energy of the middle 80% of its filled states, over all its element's atoms, and its marks are the means around their 10% and 90% points. Its count includes its share of the bonds, so a formally empty shell has one too.", "Energies are from the Fermi level, and states are counted down to −12 eV, or −17 for V 3d. A shell may have gaps between its marks, so its centre is a mean and needn't be a level. Weight in a distant band can pull a mark far out, and the centre too.", "Densities of states are of both spins, and are converged to about 5%, except beside narrow peaks and in dips. Those at the Fermi level are averaged over about 0.1 eV, so beside a steep edge they take in its tail.", "The rest of the states lies in shells that aren't named, such as most elements' outer s, or in no orbital, as between the atoms. Most metals' empty p shells aren't projected on, so their neighbours' counts and shares take in part of that weight.", "The remaining notes are on the crystal's structure and ground state.", "r²SCAN puts the magnetic metals Cr, Fe and Co too low in energy beside many of their compounds, so one that has been made can seem unstable, most of all where that element is among its competing phases.", "r²SCAN can give a metal moments that are too large, or that the real one lacks, and can choose the wrong order."], "caution": "The crystal's structure or ground state is in some doubt; see the notes after the results.", "values": {"filled_shells": {"V 3d": {"electrons_per_atom": 3.9, "centre_eV": -2.38, "lower_mark_eV": -4.4, "upper_mark_eV": -0.6}, "Mn 3d": {"electrons_per_atom": 5.8, "centre_eV": -2.48, "lower_mark_eV": -4.4, "upper_mark_eV": -0.8}, "Co 3d": {"electrons_per_atom": 7.8, "centre_eV": -2.58, "lower_mark_eV": -4.3, "upper_mark_eV": -0.8}}, "states_at_the_fermi_level_per_eV_per_atom": 0.51, "mean_states_per_eV_per_atom_in_ranges_from_the_fermi_level": {"−1.5 to 0 eV": 1.08, "−0.3 to 0 eV": 0.54, "0 to 0.3 eV": 0.56, "0 to 1.5 eV": 0.96}, "shares_at_the_fermi_level_percent": {"Co 3d": 48, "V 3d": 22, "Mn 3d": 18, "the rest": 12}, "states_at_the_fermi_level_per_eV_per_atom_of_its_element": {"V 3d": 0.45, "Mn 3d": 0.38, "Co 3d": 0.49}}, "structure": {"cell": {"a": 3.538, "c": 3.793}, "sites": [["V", "1a", 0, 0, 0], ["Mn", "1c", 0.5, 0.5, 0], ["Co", "2e", 0, 0.5, 0.5]], "relaxed_in": "r²SCAN", "starting_structure": "a calculated one from the Alexandria database"}, "ground_state": {"method": "r²SCAN", "program": "our DFT code", "energy_above_hull_meV_per_atom": 150, "magnetic_order": "ferrimagnetic"}, "notes_on_the_results": {"notes": ["Within 1.5 eV of the Fermi level the density of states, per eV and atom and averaged over about 0.1 eV, is highest (1.52) at −0.90 eV. Within 1.5 eV of the Fermi level it is lowest (0.49) at −0.05 eV.", "The remaining notes are on the crystal's structure and ground state.", "The crystal lies 150 meV per atom above another structure of this formula, one from our own calculations in space group Fm-3m."]}, "run_times": {"this_property": ["Our DFT code, r²SCAN single point with density of states (4 atoms, 900 k-points, 6,137-point k-mesh for the density of states, spin-polarised): 55 s on 4 vCPUs (AMD EPYC)."]}}